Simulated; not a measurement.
{"formula": "YbMn2Si2", "space_group": "I4/mmm", "property": "optical response and colour of a metal", "method": {"name": "r²SCAN", "program": "dft", "known_error": "In our tests on 21 metals, its reflectance near 633 nm missed the measured one by 4 percentage points in the median, but by 19 to 28 in copper, TiN and AuAl₂, and in an earlier test by 38 in VN."}, "notes": ["The spectrum is that of independent particles, without local fields or spin–orbit coupling. The free electrons' damping isn't calculated, but taken as 0.1 eV. The transitions between bands are smeared by 0.1 eV, and their lifetimes, which would smooth peaks and dips, are left out.", "A reflectance is a flat surface's at normal incidence, and the colour is that of its mirror reflection in daylight. They and ε are means over polarisations. The film is free-standing and has that mean ε, and the sunlight is AM1.5G. The sphere is far smaller than the wavelength, and a value for a range is a mean over photon energy.", "These are the figures of the magnetic order that is given, and can change much with that order. The plasma energy and colour can be far off if the moments are false. Correlation, which makes the electrons of a narrow f band heavier, is left out, so the real plasma energies are probably lower. r²SCAN misplaces the f levels of Yb, so the transitions from or to them are unreliable.", "The lowest plasmon is taken as the first energy at which ε₁ rises through zero with an ε₂ under 2, or under 5 if that zero is sharp. The strongest peak of energy loss can lie far higher. Over 8 eV ε₁ often grazes zero, so the plasmon can be many eV wide, and another zero could have counted. Its energy hasn't been tested against measurement.", "The remaining notes are on the crystal's structure and ground state.", "r²SCAN binds trivalent Yb too weakly, by about 0.6 eV for each Yb atom beyond its usual error, and divalent YbCl₂ by 0.4, in our tests against measurement. It also puts Yb's filled 4f levels too high, which narrows the gap of a compound of divalent Yb or closes it.", "r²SCAN can give a metal moments that are too large, or that the real one lacks, and can choose the wrong order.", "r²SCAN's large moments on Mn made several metals' volumes over 5% too large in our tests."], "caution": "The crystal's structure or ground state is in some doubt; see the notes after the results.", "structure": {"cell": {"a": 4.003, "c": 10.434}, "sites": [["Yb", "2a", 0, 0, 0], ["Mn", "4d", 0, 0.5, 0.25], ["Si", "4e", 0, 0, 0.3857]], "relaxed_in": "r²SCAN", "starting_structure": "a calculated one from the Materials Project"}, "values": {"unscreened_plasma_energy_of_free_electrons_eV": 1.94, "polarisation_of_plasmon_and_onset": "none, as they are those of the mean ε", "lowest_plasmon_eV": 16.46, "interband_onset_eV": null, "reflectance_percent": {"450 nm": 45, "550 nm": 55, "633 nm": 50, "650 nm": 48}, "permittivity_at_633_nm": {"ε1": 16, "ε2": 21}, "interband_ε2": {"0.5 eV": 42, "0.75 eV": 29, "1 eV": 11, "1.25 eV": 14, "1.5 eV": 13, "2 eV": 22, "3 eV": 14, "5 eV": 9.0}, "colour_CIELAB": {"L*": 78, "a*": -6, "b*": 8, "C*": 10}, "sunlight_absorbed_by_an_opaque_piece_percent": 52, "daylight_through_a_10_nm_film_percent": 20, "width_of_hyperbolic_range_eV": 0.0, "absorption_of_a_small_sphere_in_water_um2_per_um3": {"400 to 700 nm": 14, "700 to 1350 nm": 5.0}, "mean_interband_ε2_from_800_to_2500_nm": 20}, "ground_state": {"method": "r²SCAN", "program": "dft", "energy_above_hull_meV_per_atom": 0, "magnetic_order": "antiferromagnetic"}, "notes_on_the_results": {"notes": ["The free electrons' plasma energy is 1.94 eV (1.9 across c and 2.0 along c). The mean ε₁ first rises through zero at 0.36 eV, but with an ε₂ of 49 that is too damped to count as a plasmon. The lowest zero that is sharp, or has little loss, is the plasmon at 16.46 eV.", "Up to 8 eV, the mean ε₂ of the transitions between bands has local peaks of 25 at 2.2 eV and 8.8 at 5.1 eV. It is already over 1 at 0.3 eV, the lowest energy that is looked at, so no onset is given. A clear window, in which it stays under 1 just above the plasmon, is looked for only where the plasmon lies under 5 eV.", "Between 0.5 and 5 eV, a small sphere of it in water absorbs with its most prominent peak at 4.48 eV, where its cross-section for each volume is 53 μm² per μm³ and ε is −1.9 + 5.7i for the polarisation that absorbs most. The sphere's plasmon needs ε₁ near −3.5 and a small ε₂.", "From 5.02 eV to 5.96 eV, ε₁ is negative for one polarisation and positive for another, and that is the widest of several such stretches. But to count as hyperbolic it has to be larger in size than ε₂ in both, and no such range is 0.05 eV wide. Within that stretch it comes nearest at 5.40 eV, where ε is 0.88 + 9.1i across c and −0.79 + 8.0i along c.", "The remaining notes are on the crystal's structure and ground state.", "Spin–orbit coupling takes the ground state's density of states at the Fermi level from 0.56 to 0.90 per eV per atom. So large a change may come from a sharp peak, and is then unreliable."]}, "run_times": {"this_property": ["r²SCAN single point with independent-particle optics (5 atoms, 1,125 k-points, 41 empty bands, spin-polarised): 11 min on 4 vCPUs (AMD EPYC)."]}}